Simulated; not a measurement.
{"formula": "Mn3As2", "space_group": "C2/m", "property": "surface energy and work function", "of": {"face": "(1 0 1)", "termination": "half a plane of Mn, with half a plane of Mn at 0.13 Å, As at 0.43 Å, As at 0.58 Å, 2 Mn at 2.18 Å, half a plane of Mn at 2.34 Å, half a plane of Mn at 2.52 Å and As at 2.64 Å beneath it as cut"}, "method": {"name": "r²SCAN on a slab", "program": "dft", "known_error": "In our r²SCAN tests on four faces of Fe and Ni, work functions were 0.25 to 1.0 eV too low, and Fe's mean surface energy matched measurement; other magnets' are untested."}, "notes": ["The slab was started in the crystal's magnetic order, and no other was tried at the face.", "The surface stress is rough: in our test on one face of a metal, it went from 0.8 to 1.9 N/m with the mesh and the thickness.", "The moments are sizes, for each element's outermost atoms, however deep those lie. Each is within a sphere whose radius is about 0.4 of its atom's shortest bond, so a change in that bond at the face changes the value by that alone.", "The cut isn't flat, but goes round some atoms.", "The cut breaks 20.7 Mn–As (2.51 to 2.80 Å) and 10.4 Mn–Mn (3.07 to 3.12 Å) bonds per nm², for the two new faces together.", "The slab is bare and stoichiometric. A learned potential (PET-OMat) chose its cut and starting positions, from which r²SCAN relaxed it, with its middle held. A reconstruction may have been missed, and no other thickness was tried.", "The remaining notes are on the crystal's structure and ground state.", "A non-collinear magnetic order, of which none was calculated, may be lower.", "r²SCAN can give a metal moments that are too large, or that the real one lacks, and can choose the wrong order.", "r²SCAN's large moments on Mn made several metals' volumes over 5% too large in our tests."], "caution": "The crystal's structure or ground state is in some doubt; see the notes after the results.", "values": {"surface_energy_J_per_m2": 1.05, "work_function_eV": 3.91, "tensile_surface_stress_averaged_over_directions_N_per_m": 0.7, "outer_atoms_move_out_from_slab_middle_A": {"Mn": -0.26}, "moment_within_spheres_of_topmost_atoms_μB": {"Mn": 4.0}, "their_moment_within_spheres_in_the_crystal_μB": {"Mn": 3.93}}, "structure": {"cell": {"a": 13.318, "b": 3.73, "c": 9.263, "beta": 132.11}, "sites": [["Mn", "2a", 0, 0, 0], ["Mn", "2d", 0, 0.5, 0.5], ["Mn", "4i", 0.1206, 0, 0.4211], ["Mn", "4i", 0.2003, 0, 0.8282], ["As", "4i", 0.2521, 0, 0.316], ["As", "4i", 0.4419, 0, 0.1606]], "relaxed_in": "r²SCAN", "starting_structure": "a calculated one from the Materials Project", "slab": {"atoms": 60, "thickness_A": 13.3, "surface_cell": {"a": 3.73, "b": 20.7, "gamma": 90.0}}}, "ground_state": {"method": "r²SCAN", "program": "dft", "energy_above_hull_meV_per_atom": 31, "magnetic_order": "antiferromagnetic", "kind_of_order_is_decided_in_this_method": false}, "notes_on_the_results": {"notes": ["Another cut of this face gives 1.04 J/m².", "The remaining notes are on the crystal's structure and ground state.", "The crystal lies 31 meV per atom above another structure of this formula, one from our own calculations in space group Ibam.", "The magnetic order is undecided, since the lowest states are too close to rank with confidence."]}, "run_times": {"this_property": ["The learned potential PET-OMat, first guess at the structure, which DFT may not use (20 atoms): 8 s on 4 vCPUs (AMD EPYC).", "The learned potential PET-OMat, screening and relaxations of candidate slabs, 3 runs (at most 96 atoms): from 49 s (1 face) to 4.2 min (15 faces) on 16 vCPUs (AMD EPYC), summing to 6.5 min.", "r²SCAN relaxation in a fixed cell (40 atoms, 30 k-points, spin-polarised, cell with vacuum, 5 steps): 7 s on one H100 GPU.", "r²SCAN relaxation in a fixed cell, 4 runs (spin-polarised, cell with vacuum): from 2.9 min (80 atoms, 15 k-points, 5 steps) to 14 min (60 atoms, 20 k-points, 6 steps) on 16 vCPUs, summing to 35 min.", "r²SCAN single point, 8 runs (spin-polarised): from 34 s (20 atoms, 648 k-points) to 13 min (60 atoms, 45 k-points, cell with vacuum) on 16 vCPUs, summing to 28 min.", "r²SCAN single point (80 atoms, 32 k-points, spin-polarised, cell with vacuum): 12 s on one H100 GPU.", "Together these used 19 vCPU-hours and 19 s of an H100.", "These runs were for 5 cuts of its faces together."]}}